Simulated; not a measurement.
{"formula": "Cs4(O2)F3", "space_group": "C2/c", "property": "refractive index and optical absorption", "method": {"name": "r²SCAN+rVV10 by independent particles, moved to HSE06's gap, without excitons, local fields, phonons or spin–orbit coupling", "program": "dft", "known_error": "We have no test on magnets, and in our tests on 54 other crystals with direct gaps over 1.2 eV, it missed the refractive index measured below the gap by 3% on average."}, "notes": ["The onsets share the error of HSE06's gap. We have no test on such magnets, and in our tests on 44 magnetic insulators of 3d metals HSE06 missed the measured gap by 0.7 eV on average.", "Coordinates of k are in the reciprocal axes of the conventional cell.", "The remaining notes are on the crystal's structure and ground state.", "Where the moments lie on non-metals, the gap in r²SCAN+rVV10 can be far narrower than a hybrid functional's.", "r²SCAN+rVV10 can choose the wrong magnetic order, or give one to a crystal that really has none."], "caution": "Some of these results are doubtful; see the notes after them.", "structure": {"cell": {"a": 14.077, "b": 8.763, "c": 7.72, "beta": 110.39}, "sites": [["Cs", "8f", -0.0083, 0.259, -0.0095], ["Cs", "8f", 0.2743, 0.4397, 0.6949], ["O", "8f", 0.2004, 0.2458, 0.954], ["F", "4e", 0, 1.0099, 0.25], ["F", "8f", 0.1411, 0.3691, 0.3261]], "relaxed_in": "r²SCAN+rVV10", "starting_structure": "a calculated one from the Alexandria database"}, "values": {"refractive_index_at_long_wavelengths": 1.56, "electronic_permittivity": 2.42, "refractive_index_at_589_nm": 1.58, "refractive_index_at_589_nm_by_polarisation": {"along b": 1.56, "at 20° from c": 1.57, "at 41° from a": 1.61}, "birefringence_at_long_wavelengths": 0.053, "birefringence_at_589_nm": 0.047, "abbe_number": null, "onset_of_direct_absorption_at_1_per_μm_eV": 2.65, "onset_above_band_gap_eV": 0.03, "onset_of_direct_absorption_at_10_per_μm_eV": 6.92, "direct_absorption_at_589_nm_per_μm": 0, "efficiency_of_an_ideal_solar_cell_0.5_μm_thick_by_direct_absorption_percent": 3.2}, "ground_state": {"method": "r²SCAN+rVV10", "program": "dft", "energy_above_hull_meV_per_atom": 58, "magnetic_order": "ferromagnetic", "kind_of_order_is_decided_in_this_method": false}, "notes_on_the_results": {"notes": ["Every transition is moved up by 1.74 eV, which makes the least direct gap 2.65 eV, as in HSE06. The band gap in HSE06 is 2.62 eV, and without phonons nothing is absorbed between the two.", "The transition across r²SCAN+rVV10's least direct gap, at a point near k = (0.53, 0, −0.55), is forbidden or nearly so: its Kane energy 2|p|²/m is under 0.01 eV. No transition at that point up to 3.0 eV higher has a mean Kane energy of 1 eV.", "The polarisations' onsets lie close together: their spread, from where one reaches 1 per μm to where all do, is 0.02 eV.", "Up to 10 eV, the mean ε₂, smoothed by 0.1 eV, has peaks of 0.14 at 5.4 eV, 1.1 at 7.1 eV and 0.41 at 7.8 eV.", "The mean index rises by 0.0536 from 656 to 486 nm, for an Abbe number of 10.8, which doesn't count, since the crystal absorbs at or near those wavelengths.", "Sunlight (AM1.5G) offers 4.8 mA/cm² above the band gap of 2.62 eV, of which a film 500 nm thick on a mirror, with no reflection at its front, absorbs 1.5. With only the radiative loss of a perfect absorber with that gap, a film's efficiency would be 3.2%. That is as uncertain as the absorption near the edge.", "The shift exceeds the gap that it corrects, so the strength of the absorption near the edge is uncertain. Where that absorption is strong, the index is uncertain too, even at long wavelengths. In a magnet one shift for all transitions is crude, and those within an ion's own shell, which colour many such crystals, are missing.", "The remaining notes are on the crystal's structure and ground state.", "The magnetic order is undecided, since the lowest states are too close to rank with confidence.", "The gap depends on the order: in r²SCAN+rVV10 and on the same k-points, another state, with opposed spins and no net moment, has a gap that is 0.08 eV wider."]}, "run_times": {"this_property": ["HSE06 single point with band energies (18 atoms, 3×3×3 k-mesh, bands at 7 k-points, spin-polarised): 91 s on 16 vCPUs (Intel Xeon).", "r²SCAN+rVV10 single point with independent-particle optics (18 atoms, 96 k-points, 48-point k-mesh for the optics, 152 bands, k·p interpolation between the k-points, spin-polarised): 44 s on 16 vCPUs (Intel Xeon).", "r²SCAN+rVV10 single point with independent-particle optics (18 atoms, 96 k-points, 1 k-point for the optics, 27 empty bands, spin-polarised): 74 s on 16 vCPUs (Intel Xeon).", "Together these used 56 vCPU-minutes."]}}